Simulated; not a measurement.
{"formula": "CaIrZn3", "space_group": "P4/nmm", "property": "Mössbauer parameters", "of": {"nucleus": "193Ir"}, "method": {"name": "r²SCAN", "program": "dft", "known_error": "These runs use's own PAW data, which differ from the ground state's."}, "notes": ["Spin–orbit coupling is left out, which can move the gradients at and beside Ir. In our tests it moved some heavy elements' by next to nothing, and Bi's in Bi₂Se₃ by over half."], "values": {"sites": {"Ir": {"isomer_shift_mm_per_s": 0.56, "quadrupole_splitting_mm_per_s": -2.01, "Vzz_1e21_V_per_m2": -13.0, "asymmetry": 0, "Vzz_axis": "along c (towards a neighbouring Zn)"}}}, "structure": {"origin_choice": 2, "cell": {"a": 6.128, "c": 5.12}, "sites": [["Ca", "2a", 0.75, 0.25, 0], ["Ir", "2c", 0.25, 0.25, 0.2792], ["Zn", "2c", 0.25, 0.25, 0.804], ["Zn", "4e", 0, 0, 0.5]], "relaxed_in": "r²SCAN", "starting_structure": "a calculated one from the Open Quantum Materials Database"}, "ground_state": {"method": "r²SCAN", "program": "dft", "energy_above_hull_meV_per_atom": 39, "magnetic_order": "none"}, "notes_on_the_results": {"notes": ["The parameters are for atoms at rest. Velocities are for the γ ray of 73 keV. The splitting has the sign of eQVzz, for the ground level's tabulated quadrupole moment Q of +751 mb (Stone, IAEA, INDC(NDS)-0833, 2021).", "By Löwdin's projections in the DFT code, Ir's d orbitals hold 8.57 electrons, and dxy + dx²−y² − (dxz + dyz)/2 − dz² is +0.05, with z along the axis of Vzz. These counts move charge from anions to cations, so they compare only between sites with like neighbours, and to about 0.03 electron. A positive imbalance makes Vzz more positive, but uneven p orbitals, which aren't counted, often outweigh it.", "The isomer shift is against Ir metal, from the density at the nucleus by a straight line that is fitted to the measured shifts of 7 sites. So few sites make the known error itself unsure, and five of them are complex ions, which we calculated in salts of our own choice."]}, "run_times": {"this_property": ["r²SCAN single point with electric field gradients (10 atoms, 2,048 k-points): 90 s on 4 vCPUs (Intel Xeon).", "r²SCAN single point with electric field gradients on a coarser k-mesh as a check (10 atoms, 1,008 k-points): 52 s on 4 vCPUs (Intel Xeon).", "r²SCAN single point (10 atoms, 448 k-points): 27 s on 4 vCPUs (AMD EPYC).", "Together these used 11 vCPU-minutes."]}}